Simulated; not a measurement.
{"title": "Cl₂ breaking its Cl–Cl bond, on bare Ir(111)", "sort": "an etchant's dissociation", "process": "chemical etching, by neutral molecules or atoms in a vacuum, with no ions, light or solvent", "equation": "the surface + Cl₂(g) → Cl (on 1 Ir) + Cl (on 3 Ir)", "notation": "A star marks an atom that is bound to the rest of the solid, a dot a dangling bond, and (g) one molecule or atom in the gas.", "surface": "bare Ir(111).", "molecules": ["Cl₂, chlorine"], "series": [{"series": "A molecule breaks one of its bonds on a bare surface (the surface: bare Ir(111))", "what_changes": "the etchant", "here": "Cl₂"}, {"series": "A molecule breaks one of its bonds on a bare surface (the etchant: Cl₂)", "what_changes": "the surface and its site", "here": "bare Ir(111)"}], "method": {"slab": "The slab was cut from the bulk crystal, with 4 atomic layers. The lowest 2 are held at the bulk's places. For this record DFT relaxed all but the 32 held atoms of the slab's 64 (Ir₆₄), in a periodic cell of 10.84 by 10.84 Å at 120° (1.02 nm²) that is 25 Å high.", "dft": "Plane-wave PAW DFT, with a cutoff of 570 eV (around which the plane waves fade out), a 3×3 mesh of k-points shifted from Γ by 0.5 and 0.5 of a step, Gaussian smearing of 0.2 eV and a dipole correction. Each gas is one molecule in a box, at the same cutoff. Structures were converged on r²SCAN+rVV10's own forces, to 0.03 eV/Å unless a doubt says otherwise, by our optimiser, in which a learned potential only chooses the next point. Each energy is then a single point with a search for lower electronic states, magnetic ones included. The values in rev-vdW-DF2 and RPBE are such single points on r²SCAN+rVV10's structures, and not those methods' own minima or saddles. RPBE has no dispersion term, so can put a state that dispersion binds, as it does a large adsorbed molecule, far too high.", "search": "Paths were searched with the potential PET-MAD (PET-MAD-S 1.6, learned from r²SCAN without spin), with D3(BJ) added. From 2 choices of reacting atoms it relaxed 80 poses with the bonds half made, tried to climb from 16 of them to saddles, and drove the bonds from 10 other starts, and found 10 paths, repeats included. The choices were of these sorts: with only Cl drawn to Ir; with Cl drawn to Ir and Cl to Ir. One of the lowest paths was then tried in DFT. A lower path, or another reaction altogether, may exist. Any barrier between the gas and the path's start wasn't searched for in DFT. Beside those counts, a second search from 40 new starts, with another learned potential, offered DFT no further path. The lowest product was sought from poses of the whole gas, and then by 426 relaxations in another learned potential, with the fragments set down at random sites or as in like cases' products. DFT relaxed 4 of the forms that those searches gave. The times that are listed leave out those searches' runs on the potentials.", "zero_point_terms": "They are harmonic, from the vibrations of 3 atoms at and around the reacting bonds, with all the others held."}, "known_errors": ["This sort of step hasn't been checked against measurements. Where 17 saddles from the same search were set against experiments, mostly for small molecules on silicon and metals, r²SCAN+rVV10's energy from the gas was off by 0.38 eV on average (70% of their mean size), and too low in 16. In a related check of 14 measured bonds of H, O, Cl and I atoms to metals, r²SCAN+rVV10 overbound by a mean 12% (28% in the four with a halogen), where RPBE erred by 5%.", "In a random 44 steps with a whole barrier, a harder search from another seed moved that by a mean 0.04 eV (3%), and lowered no highest saddle by over 0.05 eV, but in two it found only a barrier 0.3 or 0.5 eV (5 or 48%) higher. Of eight with a partial or stray path, it lowered one by 1.05 eV (75% of those barriers' mean). Of 11 with no barrier, it gave a saddle in one. ", "Energies are electronic ones, extrapolated to no smearing, with no zero-point, thermal or entropy terms and no spin–orbit coupling. They hold for this slab and coverage, and the slab's size wasn't varied for this case.", "In tests on other adsorbates, a slab of six planes bound them more strongly than this one, by a mean 0.11 eV in r²SCAN+rVV10 (5% for CO)."], "reacting_bonds": {"mechanism_searched": "One Cl–Cl bond parts. The halves were drawn towards open atoms of the surface, but are free to end anywhere, or to part further.", "site_and_mechanism": "with only Cl drawn to Ir", "bonds_to_break": ["Cl65–Cl66"], "pairs_that_the_search_drew_together": ["Ir49–Cl65"]}, "outcome": "No barrier was found along this path. DFT followed it downhill to the reacted state. It starts 0.27 eV below the reactants apart, with the gas's nearest atom 3.7 Å from one of the surface's. The lowest product found is 2 Cl (each on 3 Ir).", "values": [{"quantity": "barrier from the path's start to its end", "definition": "No saddle was found, in r²SCAN+rVV10. The other methods didn't test that.", "eV": {"r²SCAN+rVV10": 0.0}}, {"quantity": "reaction energy", "definition": "The energy of the path's end less that of the reactants apart. It's negative where the step releases energy. The product is the minimum in which this path ends, and may not be the lowest.", "eV": {"r²SCAN+rVV10": -3.67, "rev-vdW-DF2": -3.18, "RPBE": -2.22}, "agreement": "The slab's 2 methods with dispersion agree on the sign, and span 0.49 eV, or 13% of r²SCAN+rVV10's value. RPBE, without dispersion, has the same sign as r²SCAN+rVV10.", "zero_point_term_to_add_eV": {"r²SCAN+rVV10": 0.02}}, {"quantity": "reaction energy to the lowest product found", "definition": "The energy of the same bond's splitting, to the lowest product of a separate search over sites and conformers, which a learned potential proposed and DFT relaxed. No path to that product was calculated. This case's series take this value. In it Cl65 is bonded to Ir49, Ir52 and Ir53; Cl66 is bonded to Ir61, Ir50 and Ir62.", "eV": {"r²SCAN+rVV10": -3.85, "rev-vdW-DF2": -3.3, "RPBE": -2.24}, "agreement": "The slab's 2 methods with dispersion agree on the sign, and span 0.55 eV, or 14% of r²SCAN+rVV10's value. RPBE, without dispersion, has the same sign as r²SCAN+rVV10."}], "states": {"about": "All of these are r²SCAN+rVV10's, unless a key names another method. An atom's number is its place in the cell, and a bonded neighbour is any atom within about 1.3 times the sum of the covalent radii, which at a saddle can be a mere contact. Energies count from the surface before the step, with any arriving gas far away. Where a molecule has no bound empty level, its LUMO is a state of its box. A d band's centre is taken from 10 eV below the Fermi level to 5 eV above. The dipole is the whole cell's, and is positive where its positive end is on top.", "in_order": [{"state": "the surface before the step", "is": "a minimum", "bonded_neighbours_Å": {"Ir49": "9 Ir at 2.68 to 2.71"}, "bader_charges_e": {"Ir49": -0.07}, "work_function_eV": 5.63, "d_band_centres_from_the_fermi_level_eV": {"Ir49": -2.39}, "dipole_e_Å": 0.01}, {"state": "the arriving gas", "is": "a molecule of Cl₂", "lengths_Å": {"Cl65–Cl66": 1.99}, "bonded_neighbours_Å": {"Cl65": "Cl66 1.99", "Cl66": "Cl65 1.99"}, "bader_charges_e": {"Cl65": 0.0, "Cl66": 0.0}, "homo_lumo_gap_eV": {"r²SCAN+rVV10": 3.47}}, {"state": "the path's start", "is": "no minimum, but the point from which DFT's free relaxation began, as the potential's search placed it", "energy_eV": -0.27, "lengths_Å": {"Cl65–Cl66": 2.0, "Ir49–Cl65": 3.71}}, {"state": "the path's end", "is": "a minimum", "energy_eV": -3.67, "lengths_Å": {"Cl65–Cl66": 3.49, "Ir49–Cl65": 2.48}, "bonded_neighbours_Å": {"Ir49": "Cl65 2.48, 9 Ir at 2.63 to 2.82", "Cl65": "Ir64 2.46, Ir49 2.48, Ir61 2.49", "Cl66": "Ir50 2.31"}, "bader_charges_e": {"Ir49": 0.06, "Cl65": -0.34, "Cl66": -0.42, "sum over the atoms from the gas": -0.77}, "work_function_eV": 5.69, "dipole_e_Å": -0.02, "other_bonds_since_the_reactants": "Ir50–Cl66, Ir61–Cl65 and Ir64–Cl65 formed"}]}, "structures": {"about": "Positions in Å of the reacting groups and the atoms that hold them, with the vacuum along +z. The minima and saddles are r²SCAN+rVV10's. The slab is periodic in its plane, so two bonded atoms may be printed a cell apart.", "the path's start": "Ir49 0.00 6.26 12.58; Ir50 -1.35 8.61 12.57; Ir61 -2.71 6.26 12.57; Ir64 -1.36 3.91 12.57; Cl65 -0.89 5.94 16.17; Cl66 -0.98 4.77 17.79", "the path's end": "Ir49 0.05 6.27 12.59; Ir50 -1.36 8.64 12.62; Ir61 -2.76 6.27 12.59; Ir64 -1.35 3.86 12.59; Cl65 -1.35 5.46 14.47; Cl66 -1.35 8.91 14.92"}, "run_times": ["search for the step's paths with the learned potential PET-MAD and D3(BJ) (66 atoms): 281 s on 16 vCPUs (AMD EPYC).", "starts for a second search with the learned potential PET-MAD and D3(BJ) (66 atoms): 317 s on 8 vCPUs (AMD EPYC).", "searches for saddles and their ends with a learned potential, and not DFT (66 atoms): 4 s on one shared H100.", "r²SCAN+rVV10 relaxation, with the learned potential PET-MAD choosing the steps, 5 runs (64 to 66 atoms): 191 to 285 s each on 16 vCPUs (AMD EPYC, AMD EPYC 9755, Intel Xeon Platinum 8488C).", "r²SCAN+rVV10 single point, with a search for lower electronic states, 7 runs (64 to 66 atoms): 771 to 1,738 s each on 16 vCPUs (AMD EPYC, AMD EPYC 9755, Intel Xeon, Intel Xeon Platinum 8488C).", "r²SCAN+rVV10 relaxation of a molecule in the DFT code, with the learned potential PET-MAD choosing the steps (2 atoms): 18 s on 8 vCPUs (AMD EPYC).", "r²SCAN+rVV10 single point of a molecule in the DFT code, with a search for lower electronic states (2 atoms): 18 s on 8 vCPUs (AMD EPYC).", "r²SCAN+rVV10 search for saddles and their ends in the DFT code, with the learned potential PET-MAD choosing the steps (66 atoms): 1,036 s on 16 vCPUs (AMD EPYC).", "rev-vdW-DF2 single point, with a search for lower electronic states, 3 runs (64 to 66 atoms): 479 to 528 s each on 16 vCPUs (AMD EPYC, Intel Xeon, Intel Xeon 6975P-C).", "RPBE single point, with a search for lower electronic states, 3 runs (64 to 66 atoms): 300 to 523 s each on 16 vCPUs (AMD EPYC, Intel Xeon 6975P-C).", "rev-vdW-DF2 single point of a molecule in the DFT code, with a search for lower electronic states (2 atoms): 14 s on 8 vCPUs (AMD EPYC).", "RPBE single point of a molecule in the DFT code, with a search for lower electronic states (2 atoms): 6 s on 8 vCPUs (AMD EPYC).", "r²SCAN+rVV10 force constants by finite differences in the DFT code, 2 runs (64 to 66 atoms): 224 to 960 s each on 16 vCPUs (AMD EPYC).", "r²SCAN+rVV10 force constants by finite differences in the DFT code (2 atoms): 26 s on 8 vCPUs (AMD EPYC)."]}